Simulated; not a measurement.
{"reaction": "[Pd(H₂O)₄]²⁺ + Br⁻ ⇌ [PdBr(H₂O)₃]⁺ + H₂O", "what": "Binding of Br⁻, to give Pd(II) with 1 × bromide, at a net charge of +1", "ligand": {"name": "bromide", "as_a_neutral_molecule": "HBr", "SMILES_without_its_movable_protons,_and_with_its_donors_numbered": "[Br-:1]"}, "about": "An equilibrium in water at 25 °C and infinite dilution, of the sort that decides what wet etches, cleans and polishes dissolve and keep in solution. A complex here has one central atom, and is given in its lowest form found, with whatever number of bound waters that has. Ions and ligands are crossed to fill series, so many of these species would really precipitate, polymerise or react further, or form too slowly to be seen, and none of that is considered.", "series": ["Binding of Br⁻, to give M(II) with 1 × bromide, at a net charge of +1", "Binding of L, with a charge of −1, to give Pd(II) with 1 × L, at a net charge of +1", "Binding of Br⁻, to give Pd(II) with n × bromide, at a net charge of +2 − n"], "method": {"solvent": "There are two models of the water, both inside a continuum. The fuller one gives each solute 12 explicit outer waters, beyond any that are bound to its centre. The other has no outer waters. The continuum has no hydrogen bonds, and hydrates small or highly charged ions too weakly, so without outer waters a reaction that neutralises charge is often too favourable by many powers of ten.", "structures": "The learned potential OrbMol-v2, with a cheap continuum and corrections from DFT, searched the number of bound waters, the donors, the protons' places, the shape and the conformation. The lowest forms were then relaxed in B3LYP-D4 by PySCF, in C-PCM water with SMD's radii, with def2-SVP on H to F, def2-TZVP on heavier atoms (less the main groups' f functions), and diffuse functions on N, chalcogens and halogens. They were ranked by their free energy in ωB97M-V, the main method, less 8 kJ/mol for each bound water, which is our estimate of its gain from outer waters. The lowest was given outer waters, as were any close second and any likely form with one or two more bound waters, which may last only among outer ones. The lowest of those was then taken, by that method and the potential's vibrations, or by DFT's own where those were in doubt. It's used in every method. The model with no outer waters uses the form from which that cluster was begun, which needn't be its own lowest. Except under its clusters, a species is described below as it is with no outer waters.", "outer_waters": "The learned potential searched about 250 arrangements of the outer waters on that form, and B3LYP-D4 relaxed the whole of the likeliest cluster in which the solute keeps its protons and ligands. Its vibrations are from one-sided differences of DFT's forces, less the potential's estimate of their anharmonic error. A solute X has the chemical potential of X(H₂O)₁₂, less that of (H₂O)₁₂ at a twelfth of the liquid's concentration. One minimum so stands for the liquid's many arrangements. Bound waters may come off as it relaxes, which leaves more than 12 outer ones, and those further ones are subtracted at water's own chemical potential. The solute's conformation isn't searched again among the waters, so it may keep an inner hydrogen bond that they would really open. A free ligand, or an ion with only water's ligands, usually has the mean of two or three independent searches. Any CCSD(T) value with outer waters is ωB97M-V's, plus what CCSD(T) changes in the reaction without them, in which each proton is for this counted as H₃O⁺ less H₂O. There is none if a species has another form among the waters.", "free_energies": "All methods share the terms for nuclear motion: a rigid rotor with B3LYP-D4's unscaled harmonic vibrations, from differences of its forces, with Grimme's free-rotor entropy for modes under about 100 cm⁻¹. Small imaginary wavenumbers, which waters' nearly free turns often give, count as real. The terms include the spin's multiplicity and the symmetry number, which for a complex and its clusters is that of its donors on the nearest ideal polyhedron, halved if it's chiral and its ligand isn't. A linear complex has the whole molecule's, if that is larger. Other forms, conformers and orbital degeneracy aren't counted. Solutes are at 1 mol/L, and water is the pure liquid.", "energies": "Final energies are single points by PySCF, in the def2-TZVPD basis with density fitting, in SMD's continuum of water at 25 °C, with SMD18's radii for Br and I and at least 2 Å for each metal. Elements past Kr have def2's scalar-relativistic core potentials, and there is no other relativity, no spin–orbit coupling and no counterpoise correction. The second continuum is C-PCM, with 1.2 times the van der Waals radii (1.32 Å for H, and at least 2.4 Å for metals) and no surface tensions. The values in a vacuum are on the same structures. There most ions with two or more negative charges don't bind their last electrons, which only the basis holds in. CCSD(T) is a composite estimate of its basis limit in a vacuum, with ωB97M-V's solvation energy added: Hartree–Fock in quadruple zeta, MP2's correlation extrapolated from triple and quadruple zeta (both by PySCF), and Psi4's DLPNO-CCSD(T) less its local MP2 in triple zeta, with its normal cut-offs, but for a tight one on pairs and looser ones on triples. The bases are jun-cc-pV(n+d)Z for H, B to F and Al to Cl, cc-pwCVnZ for the d block, and aug-cc-pwCVnZ less its highest diffuse shell for the heavier p block, with core potentials from Cu on. The d block's outer cores and the heavier p block's d shells are correlated, and other cores are frozen. On 14 small reactions of ours, the local approximation was 0.014 eV (0.6% of their mean size) from canonical CCSD(T) on average, and at most 0.04 eV (3%), and bound every complex a little too weakly.", "water": "With outer waters, a water molecule's chemical potential is the step from (H₂O)₁₂ to (H₂O)₁₃, by the means of about 16 searches of each. Without them, it's that of one molecule in the continuum, at 55.34 mol/L.", "properties": "Charges, spins and Wiberg's bond orders are of ωB97M-V's orbitals in SMD, in intrinsic atomic orbitals that are built on the free atoms' Hartree–Fock orbitals. The frontier levels are that calculation's too, where the lowest empty one is often a diffuse state, and the dipole is about the centre of mass.", "tests": "Of 464 species that were searched again with twice the starts, 13 came out over 14 kJ/mol lower with outer waters, which is 2.5 powers of ten in a constant, and 13 as much higher. The largest fall was 25 kJ/mol. Of 925 searches of outer waters on ions that had several, 1 ended over 25 kJ/mol above their middle one, or the lower of two. Such a stray is left out, but wouldn't be noticed in a complex with a ligand, which nearly always has only one. In 189 reactions with no outer waters, ωB97M-V/def2-QZVPPD was 2.9 kJ/mol from the main method on average (4.2% of their free energies' mean size). In 189 reactions with no outer waters, ωB97M-V by Psi4 was 0.9 kJ/mol from the main method on average (1.3% of their free energies' mean size).", "runs": "The runs below include those on rival forms, whose warnings needn't apply to the forms that are used."}, "doubts": ["Some of these results are doubtful; see the notes after them."], "results": [{"model": "with 12 outer waters", "equation": "[Pd(H₂O)₄]²⁺ + Br⁻ ⇌ [PdBr(H₂O)₃]⁺ + H₂O", "known_error": "Against 553 binding constants that were measured, or follow from measured constants, ωB97M-V's values with 12 outer waters were 2.5 powers of ten off on average (50% of their mean size), with a mean error of +1.8. The other methods' average misses were: PBE0-D3(BJ) 3.3, r²SCAN-D4 2.9, CCSD(T) 2.5 (on 131). Between like-charged cases that differ only in the ion or the ligand, the 2741 changes were off by 67% of their measured mean size, and 92% of the 1754 of a power of ten or more had the right sign. Within one oxidation state, the 2708 changes were off by 67% of their measured mean size, and 92% of the 1736 of a power of ten or more had the right sign. The check of ωB97M-V, whose marks were 2 powers of ten, 50% and 85%, was missed. For the 270 with a ligand that we class, like this one, as binding by one donor, the mean error was +0.3, with a standard deviation of 1.9. For the 137 with this case's charges, the mean error was +1.3, with a standard deviation of 2.0. For the 11 with this ion, the mean error was +0.3, with a standard deviation of 1.9. For the 9 with this ligand, the mean error was −0.7, with a standard deviation of 1.3.", "scatter": "Independent searches of one solute's outer waters scatter by about 6 kJ/mol, which here is a standard deviation of about 1.3 in the value.", "log₁₀ K of binding": {"ωB97M-V": 5.1, "PBE0-D3(BJ)": 5.5, "r²SCAN-D4": 6.0, "CCSD(T)": 8.0}, "agreement": "The 4 methods agree in sign, and span 2.9, or 57% of ωB97M-V's value. They share the structures and the model of the water, whose errors aren't in that spread."}, {"model": "with no outer waters", "equation": "[Pd(H₂O)₄]²⁺ + Br⁻ ⇌ [PdBr(H₂O)₃]⁺ + H₂O", "known_error": "Against 553 binding constants that were measured, or follow from measured constants, ωB97M-V's values with no outer waters were 9.3 powers of ten off on average (185% of their mean size), with a mean error of +9.3. The other methods' average misses were: PBE0-D3(BJ) 10.0, r²SCAN-D4 10.1, LC-ωPBE-D3(BJ) 10.4, CCSD(T) 9.1 (on 188). Between like-charged cases that differ only in the ion or the ligand, the 2741 changes were off by 121% of their measured mean size, and 93% of the 1754 of a power of ten or more had the right sign. Within one oxidation state, the 2708 changes were off by 120% of their measured mean size, and 93% of the 1736 of a power of ten or more had the right sign. The check of ωB97M-V, whose marks were 2 powers of ten, 50% and 85%, was missed. For the 270 with a ligand that we class, like this one, as binding by one donor, the mean error was +6.9, with a standard deviation of 5.1. For the 137 with this case's charges, the mean error was +7.7, with a standard deviation of 4.2. For the 11 with this ion, the mean error was +6.0, with a standard deviation of 3.2. For the 9 with this ligand, the mean error was +8.0, with a standard deviation of 1.6.", "log₁₀ K of binding": {"ωB97M-V": 15.6, "PBE0-D3(BJ)": 17.3, "r²SCAN-D4": 17.4, "LC-ωPBE-D3(BJ)": 16.0, "CCSD(T)": 18.5}, "agreement": "The 5 methods agree in sign, and span 2.9, or 19% of ωB97M-V's value. They share the structures and the model of the water, whose errors aren't in that spread.", "in_another_continuum": {"ωB97M-V in C-PCM": 16.6}}], "free_energy's_parts_kJ_per_mol": {"ωB97M-V energy in a vacuum": -942.6, "ωB97M-V SMD solvation": 867.8, "B3LYP-D4 nuclear motion, with spin and symmetry": -14.2, "total with no outer waters": -89.0, "ωB97M-V change to the model with outer waters": 60.0, "total with 12 outer waters": -29.0}, "species": [{"species": "[Pd(H₂O)₄]²⁺", "spin": "singlet", "spins_tried": ["singlet"], "coordination_number": 4, "shape": "square planar", "bonds_to_the_centre": [{"donor": "H₂O", "B3LYP-D4_lengths_Å": [2.037, 2.037, 2.039, 2.039], "ωB97M-V_bond_orders": [0.34, 0.34, 0.33, 0.33]}], "ωB97M-V_charges_e": {"Pd": 1.11, "H₂O, on average": 0.22}, "most_positive_proton": {"on": "O", "ωB97M-V_charge_e": 0.457, "B3LYP-D4_bond_length_Å": 0.976}, "ωB97M-V_levels_eV": {"highest filled": -11.048, "lowest empty": -1.159}, "ωB97M-V_dipole_D": 3.67, "ωB97M-V_SMD_solvation_energy_kJ_per_mol": -980.7, "CCSD_T1_diagnostic": 0.0158, "B3LYP-D4_zero_point_energy_kJ_per_mol": 270.7, "B3LYP-D4_symmetric_stretch_of_the_bonds_to_the_centre_cm⁻¹": 446, "symmetry_number": 8, "searched": {"relaxations by the learned potential": 264, "constitutions ranked by DFT": 4, "forms that DFT began to relax": 5}, "its_clusters_with_outer_waters": [{"hydrogen_bonds_given_to_the_outer_waters": 8, "hydrogen_bonds_taken_from_them": 2, "ωB97M-V_charge_on_them_e": 0.71, "B3LYP-D4_bonds_to_the_centre_Å": {"H₂O": [2.032, 2.036, 2.036, 2.044]}, "ωB97M-V_chemical_potential_less_that_with_no_outer_waters_kJ_per_mol": -66.3}, {"hydrogen_bonds_given_to_the_outer_waters": 8, "hydrogen_bonds_taken_from_them": 2, "ωB97M-V_charge_on_them_e": 0.65, "B3LYP-D4_bonds_to_the_centre_Å": {"H₂O": [2.03, 2.038, 2.04, 2.048]}, "ωB97M-V_chemical_potential_less_that_with_no_outer_waters_kJ_per_mol": -47.0}, {"hydrogen_bonds_given_to_the_outer_waters": 8, "hydrogen_bonds_taken_from_them": 2, "ωB97M-V_charge_on_them_e": 0.74, "B3LYP-D4_bonds_to_the_centre_Å": {"H₂O": [2.034, 2.034, 2.035, 2.043]}, "ωB97M-V_chemical_potential_less_that_with_no_outer_waters_kJ_per_mol": -60.4}]}, {"species": "Br⁻", "spin": "singlet", "ωB97M-V_most_negative_donor's_charge_e": -1.0, "ωB97M-V_levels_eV": {"highest filled": -8.432, "lowest empty": 1.622}, "ωB97M-V_dipole_D": 0.0, "ωB97M-V_SMD_solvation_energy_kJ_per_mol": -253.0, "CCSD_T1_diagnostic": 0.0053, "B3LYP-D4_zero_point_energy_kJ_per_mol": 0.0, "symmetry_number": 1, "its_clusters_with_outer_waters": [{"hydrogen_bonds_given_to_the_outer_waters": 0, "hydrogen_bonds_taken_from_them": 4, "ωB97M-V_charge_on_them_e": -0.25, "ωB97M-V_chemical_potential_less_that_with_no_outer_waters_kJ_per_mol": -22.8}, {"hydrogen_bonds_given_to_the_outer_waters": 0, "hydrogen_bonds_taken_from_them": 5, "ωB97M-V_charge_on_them_e": -0.27, "ωB97M-V_chemical_potential_less_that_with_no_outer_waters_kJ_per_mol": -19.4}, {"hydrogen_bonds_given_to_the_outer_waters": 0, "hydrogen_bonds_taken_from_them": 4, "ωB97M-V_charge_on_them_e": -0.24, "ωB97M-V_chemical_potential_less_that_with_no_outer_waters_kJ_per_mol": -23.0}]}, {"species": "[PdBr(H₂O)₃]⁺", "spin": "singlet", "spins_tried": ["singlet"], "coordination_number": 4, "shape": "square planar", "opposite_each_other": ["Br and H₂O", "H₂O and H₂O"], "bonds_to_the_centre": [{"donor": "Br", "B3LYP-D4_lengths_Å": [2.421], "ωB97M-V_bond_orders": [0.62]}, {"donor": "H₂O", "B3LYP-D4_lengths_Å": [2.047, 2.048, 2.118], "ωB97M-V_bond_orders": [0.32, 0.32, 0.23]}], "ωB97M-V_charges_e": {"Pd": 0.92, "Br": -0.51, "H₂O, on average": 0.2}, "most_positive_proton": {"on": "O", "ωB97M-V_charge_e": 0.454, "B3LYP-D4_bond_length_Å": 0.976}, "ωB97M-V_levels_eV": {"highest filled": -9.799, "lowest empty": -1.18}, "ωB97M-V_dipole_D": 10.56, "ωB97M-V_SMD_solvation_energy_kJ_per_mol": -335.2, "CCSD_T1_diagnostic": 0.0184, "B3LYP-D4_zero_point_energy_kJ_per_mol": 202.6, "symmetry_number": 2, "searched": {"relaxations by the learned potential": 132, "constitutions ranked by DFT": 2, "forms that DFT began to relax": 6}, "B3LYP-D4_harmonic_wavenumbers_cm⁻¹": "55 104 113 125 144 172 181 195 247 378 417 453 582 613 638 736 760 772 1589 1592 1596 3690 3694 3713 3761 3761 3786", "B3LYP-D4_atoms_Å": "Pd 0.000 0.000 0.000; Br -1.571 -1.181 -1.414; O -0.962 -0.639 1.691; O 1.314 1.075 1.266; O 1.066 0.677 -1.611; H -1.333 0.104 2.202; H 0.533 0.782 -2.421; H 1.723 0.506 1.942; H 2.056 1.478 0.780; H -1.710 -1.241 1.519; H 1.791 0.071 -1.852", "its_clusters_with_outer_waters": [{"hydrogen_bonds_given_to_the_outer_waters": 6, "hydrogen_bonds_taken_from_them": 3, "ωB97M-V_charge_on_them_e": 0.48, "B3LYP-D4_bonds_to_the_centre_Å": {"Br": [2.449], "H₂O": [2.038, 2.049, 2.103]}, "ωB97M-V_chemical_potential_less_that_with_no_outer_waters_kJ_per_mol": -28.6}], "the_first_cluster's_B3LYP-D4_atoms_Å": "Pd 0.000 0.000 0.000; Br -0.843 -1.868 -1.341; O -1.906 0.388 0.608; O 0.686 1.650 1.108; O 1.939 -0.322 -0.580; H -1.934 1.242 1.138; H 2.174 0.399 -1.237; H 1.594 1.434 1.456; H 0.809 2.374 0.423; H -2.475 0.567 -0.202; H 2.130 -1.180 -1.078; O 2.616 -2.393 -2.039; H 2.022 -3.151 -1.920; H 2.414 -2.054 -2.948; O 0.007 0.599 -3.632; H -0.545 1.369 -3.357; H -0.295 -0.123 -3.049; O -3.298 1.033 -1.541; H -2.653 1.656 -1.953; H -3.372 0.294 -2.164; O -1.845 2.690 1.923; H -2.027 3.340 1.203; H -0.872 2.641 1.970; O 3.102 0.697 1.790; H 3.019 0.173 0.967; H 3.867 1.275 1.646; O 0.866 3.299 -0.914; H 1.565 2.965 -1.515; H 0.795 4.274 -0.995; O 2.303 1.544 -2.436; H 3.088 1.499 -3.002; H 1.545 1.218 -2.984; O -1.142 5.173 -3.712; H -0.720 5.565 -2.914; H -0.467 5.223 -4.406; O -0.163 5.844 -1.184; H -0.968 5.507 -0.726; H 0.029 6.710 -0.795; O -1.354 2.733 -2.451; H -1.343 3.538 -3.024; H -0.571 2.850 -1.859; O -2.331 4.379 -0.235; H -3.226 4.750 -0.272; H -2.265 3.780 -1.007; O 2.017 -1.360 -4.516; H 2.791 -0.979 -4.959; H 1.404 -0.611 -4.399"}], "notes_on_the_results": {"doubts": ["[Pd(H₂O)₄]²⁺: In a cluster with outer waters: It has an imaginary wavenumber of 133i cm⁻¹, which was counted as real, so it may not be a minimum."]}, "run_times": ["a search by a learned potential (OrbMol-v2, with a cheap continuum), with single points by B3LYP-D4 in C-PCM water in PySCF, 2 runs (3 to 13 atoms): 18 to 76 s each on 8 vCPUs (AMD EPYC).", "relaxation of the likeliest forms by B3LYP-D4 in C-PCM water, in PySCF, 3 runs (3 to 13 atoms): 17 to 424 s each on 4 vCPUs (AMD EPYC).", "a search by a learned potential (OrbMol-v2, with a cheap continuum), with single points and forces by B3LYP-D4 in C-PCM water in PySCF, 2 runs (11 to 13 atoms): 85 to 104 s each on 8 vCPUs (AMD EPYC).", "vibrations by B3LYP-D4 in C-PCM water, in PySCF, 3 runs (3 to 13 atoms): 5 to 297 s each on 4 vCPUs (AMD EPYC).", "def2-TZVPD single points in PySCF, in four functionals in SMD water, and in ωB97M-V also in C-PCM and a vacuum, 7 runs (1 to 13 atoms): 11 to 255 s each on 4 vCPUs (AMD EPYC).", "a search of outer waters by a learned potential (OrbMol-v2, with a cheap continuum), 7 runs (37 to 49 atoms): 426 to 840 s each on 32 vCPUs (AMD EPYC, Intel Xeon).", "relaxation with outer waters by B3LYP-D4 in C-PCM water, in PySCF, 7 runs (37 to 49 atoms): 309 to 1,097 s each on 16 vCPUs (AMD EPYC, Intel Xeon).", "vibrations with outer waters by B3LYP-D4 in C-PCM water, in PySCF, 11 runs (37 to 49 atoms): 790 to 1,840 s each on 32 vCPUs (AMD EPYC, Intel Xeon).", "def2-TZVPD single points in PySCF, in three functionals in SMD water, 4 runs (47 to 49 atoms): 894 to 1,022 s each on 16 vCPUs (AMD EPYC, Intel Xeon).", "single point by B3LYP-D4 in C-PCM water, in PySCF (1 atoms): 13 s on 4 vCPUs (AMD EPYC).", "def2-TZVPD single points in PySCF, in three functionals in SMD water, 3 runs (37 atoms): 606 to 923 s each on 8 vCPUs (AMD EPYC)."]}